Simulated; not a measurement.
{"formula": "Rb2KBP2", "space_group": "C2/c", "property": "electric field gradients and quadrupole couplings", "method": {"name": "r²SCAN+rVV10", "program": "dft", "known_error": "In our tests on 74 crystals, 83 quadrupole couplings of various elements lay typically 10% from the measured ones, and within 25% four times in five, though small ones can be far off."}, "notes": ["The gradients are for atoms at rest. Vzz is the tensor's principal value of largest size. A coupling is the size of eQVzz/h, for the isotope's tabulated quadrupole moment Q (Stone, IAEA, INDC(NDS)-0833, 2021).", "The remaining notes are on the crystal's structure and ground state.", "The gap in r²SCAN+rVV10 is typically 20 to 30% too narrow, by our tests."], "caution": "Some of these results are doubtful; see the notes after them.", "structure": {"cell": {"a": 9.28, "b": 9.192, "c": 9.252, "beta": 111.08}, "sites": [["Rb", "8f", 0.2036, 0.0507, 0.4836], ["K", "4e", 0, 0.6512, 0.25], ["B", "4e", 0, 0.2875, 0.25], ["P", "8f", 0.1241, 0.2835, 0.1426]], "relaxed_in": "r²SCAN+rVV10", "starting_structure": "a calculated one, made by putting other elements into a structure from the Materials Project or the Crystallography Open Database and relaxing it with the learned potential PET-OMat"}, "values": {"sites": {"Rb": {"Vzz_1e21_V_per_m2": 3.5, "asymmetry": 0.52, "isotope": "87Rb", "quadrupole_coupling_size_MHz": 11.3, "highest_NQR_line_MHz": 5.9}, "K": {"Vzz_1e21_V_per_m2": -1.24, "asymmetry": 0.83, "isotope": "39K", "quadrupole_coupling_size_MHz": 1.8, "highest_NQR_line_MHz": 0.998}, "B": {"Vzz_1e21_V_per_m2": -2.93, "asymmetry": 0.01, "Vzz_axis": "towards a neighbouring P", "isotope": "11B", "quadrupole_coupling_size_MHz": 2.87, "highest_NQR_line_MHz": 1.44}, "P": {"Vzz_1e21_V_per_m2": -2.12, "asymmetry": 0.27}}}, "ground_state": {"method": "r²SCAN+rVV10", "program": "dft", "energy_above_hull_meV_per_atom": 9, "magnetic_order": "none"}, "notes_on_the_results": {"notes": ["By Löwdin's projections, B's p orbital along the axis of Vzz holds 1.00 electrons, and the two across it 0.80 each on average. These counts move charge from anions to cations, so they compare only between sites with like neighbours, and to about 0.03 electron. In our tests an imbalance of under 0.2 electron followed the gradient poorly.", "Where the asymmetry is near 1, Vzz's sign and axis say little."]}, "run_times": {"this_property": ["r²SCAN+rVV10 single point with electric field gradients (12 atoms, 96 k-points): 12 s on 16 vCPUs (Intel Xeon).", "r²SCAN+rVV10 single point (12 atoms, 96 k-points): 12 s on 16 vCPUs (Intel Xeon).", "Together these used 6.4 vCPU-minutes."]}}